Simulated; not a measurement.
{"material": "amorphous Si₅₃Al₄₇ oxynitride with 22% N", "nominal_atomic_percent": {"Al": 18.15, "N": 13.51, "O": 47.89, "Si": 20.46}, "how_its_cells_were_made": "The learned potential PET-MAD-S 1.6 cooled 6 melts of about 101 atoms (starting temperature 3700 to 4200 K) at 82 to 92 K/ps, with its pressure corrected to DFT's, to 45% of their starting temperature, and then to 300 K in a few ps. VASP, in r²SCAN+rVV10 without spin, then relaxed each glass's atoms and volume at 0 K. Springs kept the hot anions from pairing. So fast a quench leaves more disorder than a real glass has, and the composition may really crystallise or unmix.", "cell": "Number 3 of 6. One cell's values scatter about the glass's.", "atoms_in_the_cell": {"Al": 18, "N": 14, "O": 48, "Si": 21}, "structure": {"method": "A learned potential's quench, last relaxed in r²SCAN+rVV10 by our DFT code.", "cubic_cell_side_angstrom": 10.622, "positions_angstrom": {"Al": [[8.53, 2.46, 3.15], [3.05, 4.34, 10.31], [3.19, 8.26, 3.61], [5.91, 0.3, 8.4], [6.59, 4.77, 9.76], [10.16, 8.42, 7.79], [8.32, 5.86, 1.83], [6.5, 1.22, 5.13], [7.75, 5.49, 4.53], [7.62, 6.25, 7.62], [5.85, 9.85, 2.24], [7.62, 1.76, 10.53], [9.4, 0.99, 6.63], [0.59, 8.79, 2.92], [3.27, 0.27, 2.58], [9.15, 10.37, 1.92], [4.7, 4.11, 4.25], [1.34, 4.63, 7.97]], "N": [[0.63, 0.76, 5.77], [4.31, 10.28, 8.93], [5.07, 3.84, 2.52], [3.19, 1.41, 6.93], [1.86, 9.28, 4.24], [5.95, 5.8, 8.4], [8.64, 4.47, 3.19], [10.26, 2.52, 3.71], [10.58, 3.95, 1.33], [8.81, 1.55, 1.44], [7.64, 9.55, 2.61], [2.05, 5.63, 0.57], [9.78, 6.53, 0.76], [6.91, 5.37, 0.85]], "O": [[6.19, 1.99, 0.81], [4.17, 9.36, 2.68], [7.1, 3.04, 9.29], [3.99, 6.28, 6.65], [7.37, 0.34, 9.41], [3.31, 8.18, 10.62], [8.19, 1.01, 5.41], [1.3, 5.37, 6.41], [3.01, 5.04, 8.65], [5.87, 1.47, 7.11], [9.03, 2.56, 7.35], [2.74, 2.64, 10.31], [4.78, 4.46, 10.54], [4.89, 0.96, 2.67], [0.23, 8.09, 9.35], [1.9, 3.07, 5.23], [0.68, 1.32, 0.58], [6.87, 2.05, 3.48], [8.08, 8.77, 5.21], [9.83, 7.94, 3.48], [9.38, 2.6, 9.87], [8.27, 5.75, 6.1], [0.77, 5.06, 3.81], [1.79, 0.42, 9.03], [7.6, 6.86, 3.31], [5.89, 5.31, 4.9], [8.45, 7.87, 8.04], [5.54, 9.66, 0.53], [1.1, 2.91, 7.7], [3.27, 5.02, 4.49], [2.05, 1.26, 3.24], [2.08, 7.71, 2.28], [6.84, 9.63, 7.56], [4.57, 3.8, 7.23], [8.4, 5.0, 8.73], [9.39, 10.2, 7.88], [4.46, 7.45, 4.32], [6.13, 7.6, 6.25], [4.36, 6.41, 1.66], [8.55, 8.97, 10.26], [0.21, 8.56, 6.25], [3.03, 0.14, 0.7], [10.38, 10.54, 3.24], [0.36, 4.87, 9.38], [10.43, 9.18, 1.23], [2.45, 9.52, 6.96], [5.82, 10.19, 5.18], [5.01, 2.51, 5.08]], "Si": [[2.07, 1.21, 10.41], [1.32, 9.6, 5.78], [4.09, 9.6, 10.5], [5.33, 5.1, 1.36], [8.61, 3.4, 8.62], [0.59, 1.16, 3.93], [2.93, 6.96, 1.06], [2.98, 0.04, 7.96], [0.37, 5.35, 0.31], [8.12, 9.5, 8.74], [4.46, 5.31, 7.85], [4.56, 2.33, 6.66], [6.7, 9.09, 5.96], [5.71, 2.31, 2.28], [9.92, 8.1, 0.05], [1.79, 4.71, 5.03], [8.29, 8.35, 3.64], [5.05, 6.64, 5.51], [10.35, 4.09, 3.07], [1.66, 2.08, 6.47], [10.13, 2.43, 0.71]]}}, "density": {"method": "The volume that VASP's r²SCAN+rVV10 gave after the learned potential's quench.", "known_error": "It was 4% from the measured density (root mean square) in 45 oxide glasses and dense films.", "g_per_cm3": 2.83}, "thermal_conductivity": {"method": "Calculated by the harmonic theory of Allen and Feldman, in r²SCAN+rVV10 without spin, by our plane-wave PAW DFT code. That relaxed the cell's atoms again at its volume, to 0.003 eV/Å, and found its force constants by perturbation theory, at 500 eV and Γ. They were interpolated to 4×4×4 wavevectors, with the long-ranged forces of the Born charges. A mode's diffusivity sums its couplings to the others by the heat flux, and we gave that sum's delta function a Gaussian's standard deviation of 1.6 meV, which is four spacings of the lower half of the modes. The modes have Bose–Einstein statistics, and the structure is frozen at every temperature. Anharmonicity, the long free paths of sound waves, any electrons' heat and a film's interfaces are left out.", "known_error": "It usually reads low, and it failed its check on films. For about 55 bulk oxide glasses at room temperature, it gave a median 0.8 of the measured value, and 0.65 to 1.1 for eight in ten. About a quarter of those were measured as diffusivities, which we multiplied by our own heat capacities. For 19 oxide and nitride films the median was 0.8 too, but that range was 0.5 to 1.6, and it predicted the changes between one laboratory's films no better than assuming none. In–Zn and In–Ga–Zn oxides read 0.45 to 0.75, and no oxide of Hf or Zr could be checked. Other temperatures are nearly unchecked, and the cold values can be much lower still, as Si₃N₄'s was at 100 K.", "at_300_k_w_per_m_k": 1.12, "along_x_y_and_z_at_300_k_w_per_m_k": [1.14, 1.05, 1.16], "by_temperature_w_per_m_k": {"100 K": 0.464, "150 K": 0.707, "200 K": 0.886, "250 K": 1.02, "300 K": 1.12, "400 K": 1.25, "500 K": 1.33, "600 K": 1.39}}, "dielectric_response": {"method": "Perturbation theory in r²SCAN+rVV10 by our DFT code, on a shifted 2×2×2 mesh, with the ions' part from the harmonic modes at Γ. One soft mode can dominate that part in a cell.", "known_error": "These weren't themselves checked against measurements. In 356 oxide cells both constants were a median 2% above those of a method in VASP, whose static constant erred by about 25% against measured oxides. That one was 1.6 to 1.8 times too high for five of nine films with much La or Zr, and only 0.4 to 0.6 of the four highest measured constants, those of Nb₂O₅, SrTa₂O₆, LaLuO₃ and a bismuth borate.", "electronic_dielectric_constant": 2.86, "static_dielectric_constant": 7.35, "mean_born_charges_e": {"Al": 2.74, "N": -2.13, "O": -1.8, "Si": 3.19}}, "run_times": ["r²SCAN+rVV10 relaxation, perturbation theory with a field and Allen–Feldman sums in our DFT code (101 atoms): 304 s on 16 vCPUs (AMD EPYC)."]}